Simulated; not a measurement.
{"formula": "Fe2Pd3Pt3", "space_group": "Pmmm", "property": "plasma frequency and Fermi velocity", "method": {"name": "r²SCAN", "program": "The DFT code and BoltzTraP2 26.3.1", "known_error": "In our tests on 28 metals, its plasma frequencies missed the measured ones by 13% in the median and were mostly too high, most of all in the magnets Fe and FeSn, at 1.7 and 2.6 times the measured."}, "notes": ["BoltzTraP2 interpolated the bands from 14712 irreducible k-points. The sums over the Fermi surface are at 300 K, without spin–orbit coupling. The plasma frequency is Drude's, unscreened. All electrons are taken to have one mean free path λ, which isn't calculated. Correlations that make electrons heavier are left out.", "These are the figures of the magnetic order that is given, and can change much with that order.", "The remaining notes are on the crystal's structure and ground state.", "r²SCAN puts the magnetic metals Cr, Fe and Co too low in energy beside many of their compounds, so one that has been made can seem unstable, most of all where that element is among its competing phases.", "r²SCAN can give a metal moments that are too large, or that the real one lacks, and can choose the wrong order."], "caution": "The crystal's structure or ground state is in some doubt; see the notes after the results.", "structure": {"cell": {"a": 3.866, "b": 3.905, "c": 7.706}, "sites": [["Fe", "2q", 0, 0, 0.2502], ["Pd", "1e", 0, 0.5, 0], ["Pd", "2t", 0.5, 0.5, 0.249], ["Pt", "1b", 0.5, 0, 0], ["Pt", "1d", 0.5, 0, 0.5], ["Pt", "1g", 0, 0.5, 0.5]], "relaxed_in": "r²SCAN", "starting_structure": "a calculated one from the Alexandria database"}, "values": {"plasma_frequency_eV": 5.49, "rms_fermi_velocity_1e5_m_per_s": 5.25, "resistivity_times_mean_free_path_1e-16_ohm_m2": 10.9, "lowest_plasma_frequency_eV": 5.29, "highest_plasma_frequency_eV": 5.61, "resistivity_times_mean_free_path_along_best_axis_1e-16_ohm_m2": 10.5, "resistivity_times_mean_free_path_along_worst_axis_1e-16_ohm_m2": 11.6, "spin_polarisation_of_current_percent": 51}, "ground_state": {"method": "r²SCAN", "program": "dft", "energy_above_hull_meV_per_atom": 5, "magnetic_order": "ferromagnetic", "kind_of_order_is_decided_in_this_method": false}, "notes_on_the_results": {"notes": ["The plasma frequency is 5.61 eV along a, 5.58 along b and 5.29 along c, with a root mean square of 5.49.", "The resistivity times λ is 10.5 × 10⁻¹⁶ Ω m² along a, 10.8 along b and 11.6 along c, with a harmonic mean of 10.9.", "The mean plasma frequency is 4.78 eV for the majority spin and 2.71 eV for the minority spin, which add in squares. In these sums the two spins have 0.16 and 0.45 states per eV and atom, with root-mean-square velocities of 8.83 and 3.03 × 10⁵ m/s. With one relaxation time, the current's spin polarisation is 51%, in favour of the majority spin.", "The remaining notes are on the crystal's structure and ground state.", "The magnetic order is undecided, since the lowest states are too close to rank with confidence."]}, "run_times": {"this_property": ["r²SCAN single point with band energies, 59 runs (8 atoms, 800 k-points, spin-polarised): from 15 s (bands at 117 k-points) to 35 s (bands at 320 k-points) on 16 vCPUs (AMD EPYC), summing to 26 min.", "BoltzTraP2, band interpolation and Boltzmann transport, 4 runs (8 atoms): from 41 s (19 bands, 300 irreducible k-points) to 75 s (19 bands, 1,956 irreducible k-points) on 4 vCPUs (Intel Xeon), summing to 3.5 min.", "BoltzTraP2, band interpolation and Boltzmann transport, 2 runs (8 atoms, 19 bands): 2.6 min (5,355 irreducible k-points) and 13 min (14,712 irreducible k-points) on 32 vCPUs (AMD EPYC).", "Together these used 16 vCPU-hours."]}}